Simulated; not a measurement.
{"material": "amorphous Tm₀.₇La₀.₃O₁.₂₉N₀.₁₄ on GaN", "family": "amorphous insulators on GaN and silicon carbide", "design": {"channel": "GaN", "host": "Tm", "guest": "La", "share": 0.3, "nitrogen": 0.1}, "what": "one cell of amorphous Tm₀.₇La₀.₃O₁.₂₉N₀.₁₄", "formula": "La12Tm28N6O51", "method": "Quenched from the melt with the learned potential PET-MAD, which also gave the vibrations, and relaxed with its cell in r²SCAN (our DFT code). The gap with vibrations is from one snapshot, so its difference from the gap at rest is noisy. A gap is at Γ. It passes over one filled level for every 20 anions, and up to as many empty ones that are spread over fewer than ten atoms. The optical permittivity is from r²SCAN in VASP.", "check_against_measurements": {"summary": "Barriers for holes were compared with 18 photoemission values from three groups, mostly of simple oxides on GaN. A change of insulator within one group's values was 0.63 eV off, against 1.03 eV for predicting no change, but among the metal oxides alone it was hardly better than predicting no change. Barriers for electrons failed the same check (1.6 eV off, no better than no change), and oxynitrides, the interface's own dipole and the other properties are unchecked.", "properties": {"barrier for holes": {"bar": "missed, with an error in a change of 0.63 eV, where 0.5 was allowed and predicting no change gives 1.03", "least_change_taken_as_resolved": "0.65 eV"}}, "failed": {"barrier for electrons": "an error in a change of 1.63 eV, against a bar of 0.50 and 1.60 for predicting no change"}}, "known_limit": "Against 12 measured cases on GaN and SiC, ten of this method's conduction edges were within about 0.8 eV, as often high as low. MgO's was about 3 eV too low, and that of an oxide of Al and Ti 1.5 eV too high. So a change in the barrier for electrons between insulators was no better than predicting none. Where our DFT code holds a lanthanide's 4f shell in the core, it uses pslibrary's PAW files with an added f projector. That projector was set by agreement with VASP, so a repeat in VASP isn't wholly independent.", "caveats": ["The learned potential treated Tm as Lu. DFT has Tm with its 4f shell in the core, so the edges leave out any 4f levels.", "By our own rule, a cell is partly crystallised if its cations' strongest Bragg peak is over half a perfect crystal's. Glassy ones have 0.15 to 0.4 of it, and some lie between.", "The hybrid's gaps of these glasses can miss those of real films by about 2 eV either way. Silica's is 9.9 eV against a measured 8.9 (Afanas'ev and Stesmans, 2000), and MgO's barriers on GaN are 2.3 eV for holes and 0.1 for electrons, against a measured 1.2 and 2.8 (Supardan and colleagues, 2019)."], "quench_ps": 14.1, "partly_crystallised": false, "density_g_cm3": 8.018, "optical_permittivity_zz": 4.226, "gap_ev": {"r2scan": 3.027, "hse06": 3.792, "dielectric_dependent_pbe0": 4.412, "dielectric_dependent_pbe0_with_vibrations": 4.162}, "cations": {"La": {"anions_around": 6.75, "median_bond_angstrom": 2.547}, "Tm": {"anions_around": 5.679, "median_bond_angstrom": 2.219}}, "largest_force_left_ev_angstrom": 0.014, "structure_from_learned_potential": {"lattice_angstrom": [[11.418, 0.0, 0.0], [0.0, 11.418, 0.0], [0.0, 0.0, 11.418]], "sites_fractional": [["La", 0.726, 0.947, 0.1428], ["O", 0.9147, 0.0721, 0.4041], ["N", 0.9073, 0.6007, 0.9172], ["Tm", 0.3563, 0.9986, 0.7435], ["La", 0.2286, 0.2746, 0.2132], ["Tm", 0.5909, 0.2691, 0.9102], ["Tm", 0.3566, 0.4828, 0.7701], ["Tm", 0.0403, 0.2118, 0.4528], ["O", 0.6148, 0.6159, 0.9045], ["O", 0.8432, 0.3199, 0.3149], ["O", 0.7116, 0.397, 0.8471], ["Tm", 0.2489, 0.5842, 0.2463], ["O", 0.3554, 0.8799, 0.9136], ["Tm", 0.4985, 0.7572, 0.8372], ["O", 0.1276, 0.4818, 0.1391], ["Tm", 0.4917, 0.0112, 0.9949], ["Tm", 0.3061, 0.2289, 0.9267], ["O", 0.6371, 0.3619, 0.0864], ["La", 0.2801, 0.0322, 0.4374], ["Tm", 0.7307, 0.6676, 0.298], ["O", 0.748, 0.7536, 0.7377], ["O", 0.9048, 0.0974, 0.1177], ["Tm", 0.8231, 0.9141, 0.4425], ["O", 0.5944, 0.279, 0.4528], ["Tm", 0.2163, 0.7374, 0.8214], ["La", 0.9849, 0.7394, 0.0798], ["O", 0.5219, 0.8998, 0.7112], ["O", 0.8307, 0.481, 0.6581], ["Tm", 0.7595, 0.7433, 0.9259], ["La", 0.9393, 0.6656, 0.6981], ["La", 0.0159, 0.0593, 0.9486], ["O", 0.4655, 0.6572, 0.6713], ["Tm", 0.0011, 0.0039, 0.2433], ["O", 0.6191, 0.8774, 0.9356], ["La", 0.6462, 0.5507, 0.6959], ["La", 0.5178, 0.2037, 0.2321], ["O", 0.8657, 0.8876, 0.9858], ["Tm", 0.9726, 0.4332, 0.2322], ["O", 0.3874, 0.1535, 0.0795], ["N", 0.6929, 0.11, 0.2655], ["Tm", 0.1646, 0.4828, 0.5234], ["O", 0.1465, 0.2442, 0.028], ["O", 0.9795, 0.2771, 0.8276], ["O", 0.7487, 0.6656, 0.108], ["O", 0.8964, 0.5777, 0.3107], ["Tm", 0.7667, 0.4954, 0.998], ["Tm", 0.2609, 0.8346, 0.087], ["O", 0.8846, 0.2785, 0.5484], ["O", 0.3822, 0.4295, 0.2186], ["N", 0.96, 0.8247, 0.5386], ["O", 0.4991, 0.9288, 0.1623], ["O", 0.2487, 0.8594, 0.6681], ["Tm", 0.4821, 0.7888, 0.2836], ["O", 0.7029, 0.0252, 0.5495], ["Tm", 0.5454, 0.9216, 0.5293], ["La", 0.4952, 0.4736, 0.4075], ["O", 0.9281, 0.0396, 0.7554], ["N", 0.3941, 0.8529, 0.4358], ["O", 0.367, 0.6979, 0.1594], ["O", 0.2118, 0.5953, 0.6862], ["N", 0.3047, 0.573, 0.4313], ["O", 0.4268, 0.0737, 0.5808], ["O", 0.0046, 0.5701, 0.5135], ["O", 0.4561, 0.1327, 0.8411], ["O", 0.4339, 0.3778, 0.9211], ["Tm", 0.0542, 0.9334, 0.6584], ["O", 0.3682, 0.6247, 0.8923], ["La", 0.0633, 0.4297, 0.9454], ["La", 0.7309, 0.9856, 0.7634], ["O", 0.6905, 0.5499, 0.4645], ["Tm", 0.5305, 0.2256, 0.6169], ["N", 0.89, 0.8397, 0.2753], ["Tm", 0.8527, 0.4587, 0.4737], ["O", 0.132, 0.1173, 0.312], ["O", 0.1373, 0.7369, 0.2516], ["O", 0.4852, 0.4022, 0.6534], ["Tm", 0.33, 0.718, 0.558], ["O", 0.6517, 0.8261, 0.3821], ["O", 0.8951, 0.3786, 0.0718], ["Tm", 0.0073, 0.7193, 0.3847], ["O", 0.095, 0.3727, 0.3573], ["O", 0.6518, 0.1211, 0.0154], ["O", 0.1606, 0.3104, 0.5698], ["Tm", 0.8293, 0.3055, 0.7287], ["O", 0.166, 0.7145, 0.9973], ["O", 0.6734, 0.1931, 0.7365], ["La", 0.4799, 0.5335, 0.0647], ["O", 0.2076, 0.0937, 0.8231], ["O", 0.3633, 0.1873, 0.348], ["Tm", 0.7567, 0.1812, 0.4283], ["O", 0.1055, 0.9402, 0.0954], ["O", 0.1265, 0.0852, 0.5732], ["Tm", 0.7831, 0.2359, 0.1455], ["O", 0.0484, 0.8078, 0.796], ["O", 0.5561, 0.6109, 0.2678], ["Tm", 0.1198, 0.2207, 0.7183], ["O", 0.2197, 0.3568, 0.8108]]}, "structure_after_r2scan": {"lattice_angstrom": [[11.723, -0.083, 0.079], [-0.083, 11.27, 0.033], [0.079, 0.033, 11.439]], "sites_fractional": [["La", 0.7256, 0.9497, 0.147], ["O", 0.9109, 0.0728, 0.4033], ["N", 0.9114, 0.6015, 0.9147], ["Tm", 0.3553, 0.9973, 0.7434], ["La", 0.2284, 0.2724, 0.2129], ["Tm", 0.5892, 0.2722, 0.91], ["Tm", 0.36, 0.4823, 0.7713], ["Tm", 0.0385, 0.2107, 0.4557], ["O", 0.6117, 0.6158, 0.9019], ["O", 0.8414, 0.3226, 0.3125], ["O", 0.7137, 0.3982, 0.8458], ["Tm", 0.2514, 0.5819, 0.2485], ["O", 0.3557, 0.8784, 0.9116], ["Tm", 0.4952, 0.7552, 0.8358], ["O", 0.132, 0.4777, 0.1405], ["Tm", 0.491, 0.0082, 0.9921], ["Tm", 0.3055, 0.2256, 0.9263], ["O", 0.6391, 0.3635, 0.0834], ["La", 0.2793, 0.0316, 0.4406], ["Tm", 0.7325, 0.6662, 0.2968], ["O", 0.7522, 0.7546, 0.7367], ["O", 0.9017, 0.0994, 0.1181], ["Tm", 0.8225, 0.9121, 0.4461], ["O", 0.5953, 0.2778, 0.4572], ["Tm", 0.2158, 0.7374, 0.8227], ["La", 0.9803, 0.7414, 0.0689], ["O", 0.5189, 0.8984, 0.7079], ["O", 0.828, 0.4839, 0.6562], ["Tm", 0.7516, 0.7462, 0.9266], ["La", 0.9388, 0.6649, 0.7034], ["La", 0.0129, 0.059, 0.9496], ["O", 0.4642, 0.6515, 0.6714], ["Tm", 0.9985, 0.0056, 0.2432], ["O", 0.6161, 0.8769, 0.9311], ["La", 0.6469, 0.5501, 0.6931], ["La", 0.5149, 0.1869, 0.2269], ["O", 0.8607, 0.8928, 0.9799], ["Tm", 0.9754, 0.4326, 0.2319], ["O", 0.3825, 0.1471, 0.0783], ["N", 0.6927, 0.112, 0.2655], ["Tm", 0.162, 0.4857, 0.5255], ["O", 0.1475, 0.2416, 0.0286], ["O", 0.9807, 0.2867, 0.828], ["O", 0.7522, 0.6634, 0.1048], ["O", 0.8989, 0.5795, 0.3092], ["Tm", 0.7716, 0.4944, 0.9966], ["Tm", 0.251, 0.8298, 0.0929], ["O", 0.882, 0.2797, 0.5473], ["O", 0.3811, 0.4298, 0.2181], ["N", 0.9591, 0.8259, 0.5408], ["O", 0.5069, 0.9401, 0.1665], ["O", 0.2482, 0.8587, 0.6658], ["Tm", 0.4844, 0.7898, 0.2814], ["O", 0.7021, 0.0259, 0.5512], ["Tm", 0.5444, 0.9259, 0.5276], ["La", 0.4957, 0.4694, 0.4031], ["O", 0.9309, 0.0485, 0.7539], ["N", 0.3962, 0.8545, 0.4338], ["O", 0.3674, 0.6996, 0.1598], ["O", 0.214, 0.5946, 0.6875], ["N", 0.3104, 0.5679, 0.4332], ["O", 0.4266, 0.0738, 0.5793], ["O", 0.0051, 0.5726, 0.5137], ["O", 0.4555, 0.1345, 0.8382], ["O", 0.4332, 0.3778, 0.9244], ["Tm", 0.0547, 0.9345, 0.6608], ["O", 0.366, 0.6239, 0.8932], ["La", 0.0694, 0.432, 0.9474], ["La", 0.7352, 0.986, 0.7614], ["O", 0.6922, 0.549, 0.4601], ["Tm", 0.5369, 0.2205, 0.6239], ["N", 0.888, 0.8392, 0.2761], ["Tm", 0.8535, 0.4616, 0.4725], ["O", 0.1308, 0.1152, 0.3151], ["O", 0.1424, 0.7404, 0.2519], ["O", 0.4935, 0.3966, 0.6649], ["Tm", 0.3336, 0.7158, 0.5594], ["O", 0.6514, 0.8271, 0.3755], ["O", 0.8975, 0.3805, 0.0713], ["Tm", 0.0081, 0.7211, 0.3828], ["O", 0.093, 0.3743, 0.3596], ["O", 0.646, 0.1224, 0.0159], ["O", 0.1499, 0.3136, 0.5741], ["Tm", 0.832, 0.3061, 0.7302], ["O", 0.1638, 0.7081, 0.0], ["O", 0.6779, 0.1904, 0.7415], ["La", 0.4811, 0.5328, 0.0647], ["O", 0.2087, 0.0909, 0.8221], ["O", 0.3612, 0.1865, 0.3456], ["Tm", 0.7561, 0.1842, 0.4273], ["O", 0.0976, 0.9373, 0.0916], ["O", 0.1281, 0.0859, 0.5726], ["Tm", 0.7812, 0.24, 0.144], ["O", 0.0521, 0.8113, 0.8033], ["O", 0.559, 0.6096, 0.2639], ["Tm", 0.1178, 0.2204, 0.723], ["O", 0.2218, 0.3561, 0.8122]]}, "run_times": ["r²SCAN and HSE06 on the channel's crystal in our DFT code (4 atoms): 11 s on 16 vCPUs (Intel Xeon).", "melt, quench and vibrations of the glass with PET-MAD, 6 runs (97 atoms): 993 to 2,987 s each on 4 vCPUs (AMD EPYC, Intel Xeon).", "r²SCAN relaxation of the glass in our DFT code, 6 runs (97 atoms): 182 to 923 s each on 16 vCPUs (AMD EPYC, Intel Xeon).", "levels of the glass in our DFT code, once with HSE06 and twice with dielectric-dependent PBE0, 6 runs (97 atoms): 268 to 730 s each on 16 vCPUs (AMD EPYC, Intel Xeon).", "melt and quench of the insulator on the channel with PET-MAD, 10 runs (281 atoms): 1,071 to 1,629 s each on 16 vCPUs (AMD EPYC).", "r²SCAN relaxation of the stack in our DFT code, 10 runs (371 atoms): 504 to 968 s each on 16 vCPUs (AMD EPYC, Intel Xeon)."]}